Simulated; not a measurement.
{"formula": "Zr3GeC2", "space_group": "P6_3/mmc", "property": "band gap", "method": {"name": "HSE06, without phonons or spin–orbit coupling", "program": "dft", "known_error": "In our tests HSE06 closed several narrow gaps, of up to 0.3 eV, and an optical one of 0.75 eV. A zero can also be false where the real crystal has a lower symmetry."}, "values": {"band_gap_eV": 0.0}, "structure": {"cell": {"a": 3.356, "c": 18.98}, "sites": [["Zr", "2a", 0, 0, 0], ["Zr", "4f", "1/3", "2/3", 0.1368], ["Ge", "2b", 0, 0, 0.25], ["C", "4f", "1/3", "2/3", 0.5739]], "relaxed_in": "r²SCAN", "starting_structure": "a calculated one from the Alexandria database"}, "ground_state": {"method": "r²SCAN", "program": "dft", "energy_above_hull_meV_per_atom": 0, "band_gap_eV": 0.0, "magnetic_order": "none"}, "run_times": {"this_property": ["HSE06 single point with band energies (12 atoms, 128 k-points, bands at 3 k-points): 1.7 min on 16 vCPUs (AMD EPYC)."]}}